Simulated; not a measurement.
{"formula": "Y2Ir5InSi2", "space_group": "P4/mbm", "property": "Mössbauer parameters", "of": {"nucleus": "193Ir"}, "method": {"name": "r²SCAN", "program": "dft", "known_error": "These runs use's own PAW data, which differ from the ground state's."}, "notes": ["Spin–orbit coupling is left out, which can move the gradients at and beside Ir and In. In our tests it moved some heavy elements' by next to nothing, and Bi's in Bi₂Se₃ by over half."], "caution": "Some of these results are doubtful; see the notes after them.", "structure": {"cell": {"a": 9.736, "c": 3.536}, "sites": [["Y", "4g", 0.1762, 0.6762, 0], ["Ir", "2c", 0, 0.5, 0.5], ["Ir", "8j", 0.0687, 0.2181, 0.5], ["In", "2a", 0, 0, 0], ["Si", "4g", 0.378, 0.878, 0]], "relaxed_in": "r²SCAN", "starting_structure": "a calculated one from the Alexandria database"}, "values": {"sites": {"Ir1": {"isomer_shift_mm_per_s": 0.22, "quadrupole_splitting_mm_per_s": 2.31, "Vzz_1e21_V_per_m2": 14.3, "asymmetry": 0.55, "Vzz_axis": "along c"}, "Ir2": {"isomer_shift_mm_per_s": -0.36, "quadrupole_splitting_mm_per_s": 1.97, "Vzz_1e21_V_per_m2": 11.8, "asymmetry": 0.72, "Vzz_axis": "along c"}}, "mean_isomer_shift_mm_per_s": -0.24}, "ground_state": {"method": "r²SCAN", "program": "dft", "energy_above_hull_meV_per_atom": 52, "magnetic_order": "none"}, "notes_on_the_results": {"notes": ["The parameters are for atoms at rest. Velocities are for the γ ray of 73 keV. The splitting has the sign of eQVzz, for the ground level's tabulated quadrupole moment Q of +751 mb (Stone, IAEA, INDC(NDS)-0833, 2021). A site's number counts its element's sites in the structure's order.", "At Ir2, a coarser mesh of k-points changes the quadrupole splitting by 0.10 mm/s.", "By Löwdin's projections in the DFT code, Ir1's d orbitals hold 8.10 electrons, and dxy + dx²−y² − (dxz + dyz)/2 − dz² is −0.04, with z along the axis of Vzz; Ir2's d orbitals hold 8.12 electrons, and dxy + dx²−y² − (dxz + dyz)/2 − dz² is −0.05, with z along the axis of Vzz. These counts move charge from anions to cations, so they compare only between sites with like neighbours, and to about 0.03 electron. A positive imbalance makes Vzz more positive, but uneven p orbitals, which aren't counted, often outweigh it.", "The isomer shift is against Ir metal, from the density at the nucleus by a straight line that is fitted to the measured shifts of 7 sites. So few sites make the known error itself unsure, and five of them are complex ions, which we calculated in salts of our own choice."]}, "run_times": {"this_property": ["r²SCAN single point with electric field gradients (20 atoms, 550 k-points): 2.7 min on 4 vCPUs (Intel Xeon).", "r²SCAN single point with electric field gradients on a coarser k-mesh as a check (20 atoms, 252 k-points): 37 s on 4 vCPUs (Intel Xeon).", "r²SCAN single point (20 atoms, 252 k-points): 27 s on 16 vCPUs (Intel Xeon).", "Together these used 21 vCPU-minutes."]}}